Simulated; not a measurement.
{"material": "amorphous Hf₈₄Si₁₆ oxide", "family": "amorphous high-κ oxides", "design": {"base": "Hf", "second": "Si", "second_percent": 16, "third": null, "third_percent": 0, "fourth": null, "fourth_percent": 0, "nitrogen": 0}, "nominal_atomic_percent": {"Hf": 28.0, "O": 66.67, "Si": 5.33}, "method": "One cell of this glass, which learned potentials quenched from the melt and DFT then relaxed. One cell's values scatter about the glass's. Springs kept the hot anions from pairing. So fast a quench leaves more disorder than a real glass has, and the composition may really crystallise or unmix. VASP then calculated the cells in r²SCAN+rVV10 at one k-point, without spin. A cell counts as relaxed if no force is over 0.15 eV/Å. A learned potential proposes how the ions follow a strain or a field, and directions in which it slides are pinned. That can leave one cell's modulus a fifth too high. The moduli are Voigt's averages, an upper bound. Neighbours are counted within 1.32 times the cation's usual distance to its three nearest anions, and their means are over the cations. The mean bond length averages each kind of bond's median. The formation energy is from the elements' crystals and molecules, whose runs had their own cutoff and k-meshes, with no correction. The electrons' responses are plain r²SCAN's. The spectrum is of independent electrons on a finer mesh, with the empty bands raised by HSE06's shift. Tauc's line is fitted where α is 30,000 to 200,000 per cm, and no gap is given where it ends well below the cells' lowest transitions. The index is at 633 nm, from ε∞ in a finite field, with that spectrum's dispersion.", "check_against_measurements": {"summary": "Against measurements on dense films and bulk glasses of oxides and oxynitrides, this method's mean error, and its root-mean-square error in a change, were: density 1% low and 5% (45 cases); Young's modulus 18% low and 21% (29 cases); index 1% high and 3% (34 cases); dielectric constant κ 3% low and 37% (76 cases); Tauc gap 13% low and 23% (31 cases, and 1 with no value). Over amorphous materials of all sorts, they were 1% high and 2% for 50 bond lengths, and 1% high and 13% for 53 coordination numbers. No formation energy or thermal conductivity was compared.", "properties": {"density": {"bar": "met", "least_change_taken_as_resolved": "12%"}, "Young's modulus": {"bar": "missed, with an error in a change of 21% (23% among films), against a bar of 11% and 64% for predicting no change", "least_change_taken_as_resolved": "26%"}, "refractive index": {"bar": "missed, with an error in a change of 4.1% among films, against a bar of 3.5% and 19% for predicting no change", "least_change_taken_as_resolved": "7%"}, "dielectric constant κ": {"bar": "missed, with an error in a change of 37% (45% among films), against a bar of 15% and 90% for predicting no change", "least_change_taken_as_resolved": "57%"}, "Tauc gap": {"bar": "missed, with an error in a change of 23%, against a bar of 9% and 39% for predicting no change", "least_change_taken_as_resolved": "26%"}, "mean bond length": {"bar": "missed, with an error in a change of 2.7% among films, against a bar of 2% and 22% for predicting no change", "least_change_taken_as_resolved": "4%"}, "mean coordination number": {"bar": "missed, with an error in a change of 13% (15% among films), against a bar of 10% and 69% for predicting no change", "least_change_taken_as_resolved": "17%"}}}, "atoms_in_the_cell": {"Hf": 28, "O": 66, "Si": 5}, "density_g_per_cm3": 8.36, "youngs_modulus_gpa": 114.582, "mean_coordination": 5.909, "mean_bond_length_angstrom": 2.049, "formation_energy_ev_per_atom": -3.615, "static_dielectric_constant": 17.804, "refractive_index": 2.006, "tauc_gap_ev": 5.831, "bulk_modulus_gpa": 122.259, "shear_modulus_gpa": 42.634, "electronic_dielectric_constant": 3.916, "hse06_gap_between_levels_at_gamma_ev": 5.924, "failures": [], "structure_from_the_learned_potential": {"cubic_cell_side_angstrom": 10.755, "positions_angstrom": {"Hf": [[0.393, 10.166, 1.851], [7.915, 8.8, 6.791], [7.248, 2.992, 3.889], [4.839, 4.039, 10.151], [1.839, 6.46, 3.143], [3.622, 3.683, 5.144], [6.862, 3.683, 7.129], [4.318, 1.651, 2.71], [2.297, 0.757, 4.997], [10.678, 0.945, 7.74], [9.613, 7.772, 3.5], [9.917, 3.856, 6.288], [2.7, 0.466, 10.443], [4.945, 5.36, 2.381], [0.645, 2.93, 2.936], [8.985, 10.023, 9.98], [4.301, 5.847, 7.572], [5.928, 0.245, 5.46], [1.944, 5.284, 0.157], [4.168, 9.317, 8.137], [10.616, 2.738, 10.43], [9.654, 0.556, 4.756], [9.518, 6.006, 8.833], [7.105, 10.289, 1.652], [3.792, 8.921, 2.403], [6.591, 7.141, 9.944], [2.335, 3.215, 8.17], [8.592, 4.827, 1.198]], "O": [[5.47, 7.157, 3.155], [2.774, 4.747, 6.752], [2.237, 9.112, 8.872], [9.152, 10.07, 7.916], [9.201, 6.29, 2.308], [10.014, 9.73, 3.59], [3.278, 6.958, 1.828], [0.274, 6.548, 4.526], [1.3, 4.86, 2.082], [1.729, 1.151, 8.722], [8.558, 4.545, 7.796], [3.72, 4.418, 1.042], [8.245, 6.046, 10.394], [4.331, 10.653, 9.47], [6.959, 2.266, 8.515], [10.628, 5.764, 6.962], [5.294, 9.615, 1.389], [2.305, 2.348, 6.242], [8.96, 2.012, 3.59], [4.928, 7.615, 8.874], [10.028, 3.413, 1.552], [2.751, 8.173, 4.152], [7.84, 7.395, 8.241], [5.732, 5.869, 0.508], [0.83, 1.294, 0.908], [3.343, 5.325, 3.969], [9.194, 10.342, 1.29], [0.265, 3.738, 4.642], [4.328, 1.465, 5.057], [3.744, 1.613, 0.878], [9.596, 8.029, 5.801], [0.162, 3.072, 8.04], [1.462, 7.893, 6.424], [0.562, 8.052, 2.389], [7.07, 7.642, 5.312], [7.635, 8.677, 2.947], [9.808, 1.095, 9.569], [7.098, 4.484, 2.477], [6.67, 2.129, 5.69], [6.152, 2.872, 0.267], [5.234, 4.544, 6.194], [4.003, 7.557, 6.507], [6.372, 1.073, 2.945], [3.266, 10.738, 3.3], [0.697, 0.937, 3.551], [9.463, 1.865, 6.387], [5.42, 9.453, 4.174], [2.627, 2.601, 3.553], [1.794, 3.351, 10.188], [8.55, 3.216, 10.391], [7.416, 0.655, 10.613], [0.18, 9.477, 10.49], [1.584, 7.156, 10.516], [4.169, 2.819, 8.719], [3.229, 5.264, 9.216], [10.651, 4.995, 10.187], [7.439, 8.826, 10.662], [5.923, 5.079, 8.641], [10.56, 7.736, 8.718], [5.107, 3.481, 3.498], [0.579, 0.086, 5.993], [8.104, 4.14, 5.354], [3.202, 9.916, 6.176], [7.907, 10.392, 5.332], [2.399, 9.744, 1.1], [5.997, 9.82, 7.099]], "Si": [[7.298, 2.209, 10.089], [1.023, 8.336, 9.618], [0.135, 7.081, 6.071], [2.844, 8.369, 5.736], [6.42, 8.173, 3.957]]}}, "structure_relaxed_by_dft": {"cubic_cell_side_angstrom": 10.715, "positions_angstrom": {"Hf": [[0.405, 10.133, 1.867], [7.863, 8.781, 6.764], [7.211, 2.992, 3.886], [4.836, 4.023, 10.109], [1.816, 6.43, 3.124], [3.601, 3.67, 5.131], [6.833, 3.679, 7.112], [4.294, 1.653, 2.68], [2.284, 0.757, 4.972], [10.626, 0.94, 7.707], [9.569, 7.736, 3.494], [9.887, 3.852, 6.27], [2.675, 0.427, 10.387], [4.916, 5.318, 2.378], [0.65, 2.918, 2.891], [8.972, 9.954, 9.934], [4.294, 5.835, 7.543], [5.903, 0.264, 5.392], [1.956, 5.272, 0.162], [4.18, 9.3, 8.088], [10.58, 2.728, 10.38], [9.614, 0.561, 4.73], [9.478, 5.994, 8.814], [7.097, 10.233, 1.648], [3.794, 8.87, 2.397], [6.556, 7.113, 9.911], [2.328, 3.218, 8.133], [8.548, 4.799, 1.186]], "O": [[5.425, 7.13, 3.123], [2.752, 4.756, 6.729], [2.244, 9.107, 8.84], [9.114, 10.044, 7.866], [9.191, 6.23, 2.318], [9.981, 9.686, 3.584], [3.252, 6.902, 1.796], [0.285, 6.519, 4.525], [1.296, 4.823, 2.071], [1.717, 1.158, 8.689], [8.532, 4.523, 7.783], [3.712, 4.36, 1.051], [8.203, 6.023, 10.364], [4.336, 10.635, 9.426], [6.934, 2.243, 8.484], [10.594, 5.755, 6.961], [5.287, 9.554, 1.369], [2.276, 2.35, 6.216], [8.899, 1.99, 3.544], [4.897, 7.588, 8.837], [9.982, 3.403, 1.537], [2.726, 8.143, 4.133], [7.806, 7.382, 8.221], [5.693, 5.827, 0.495], [0.841, 1.31, 0.919], [3.325, 5.3, 3.951], [9.175, 10.27, 1.286], [0.256, 3.714, 4.61], [4.297, 1.479, 5.05], [3.73, 1.583, 0.845], [9.546, 8.004, 5.781], [0.158, 3.068, 8.015], [1.454, 7.884, 6.425], [0.553, 8.008, 2.373], [7.023, 7.581, 5.308], [7.606, 8.622, 2.949], [9.775, 1.073, 9.545], [7.058, 4.485, 2.479], [6.637, 2.138, 5.682], [6.131, 2.841, 0.291], [5.211, 4.545, 6.167], [3.996, 7.531, 6.468], [6.328, 1.039, 2.994], [3.266, 10.698, 3.287], [0.692, 0.93, 3.534], [9.417, 1.867, 6.355], [5.377, 9.396, 4.157], [2.617, 2.587, 3.532], [1.8, 3.348, 10.146], [8.517, 3.197, 10.345], [7.407, 0.63, 10.582], [0.228, 9.493, 10.454], [1.581, 7.138, 10.462], [4.188, 2.844, 8.616], [3.235, 5.247, 9.196], [10.614, 4.985, 10.156], [7.422, 8.779, 10.648], [5.925, 5.077, 8.616], [10.483, 7.763, 8.709], [5.088, 3.458, 3.498], [0.571, 0.084, 5.968], [8.079, 4.139, 5.336], [3.191, 9.892, 6.155], [7.873, 10.347, 5.289], [2.395, 9.694, 1.113], [5.975, 9.791, 7.047]], "Si": [[7.273, 2.179, 10.057], [1.028, 8.33, 9.581], [0.131, 7.068, 6.06], [2.83, 8.346, 5.716], [6.381, 8.118, 3.95]]}}, "run_times": ["melt and quench on the learned potential PET-MAD-S 1.6 (with VASP's single points, to correct its pressure), 6 runs (99 to 102 atoms): 6,690 to 10,860 s each on 4 vCPUs (AMD EPYC).", "r²SCAN+rVV10 relaxation in VASP, 6 runs (99 to 102 atoms): 252 to 539 s each on 16 vCPUs (AMD EPYC, Intel Xeon).", "r²SCAN response to a field in VASP, 4 runs (99 to 102 atoms): 1,582 to 2,140 s each on 16 vCPUs (AMD EPYC).", "r²SCAN+rVV10 force constants in VASP, 4 runs (99 to 102 atoms): 474 to 794 s each on 16 vCPUs (AMD EPYC, Intel Xeon).", "r²SCAN+rVV10 elastic constants in VASP, 6 runs (99 to 102 atoms): 864 to 1,486 s each on 16 vCPUs (AMD EPYC).", "HSE06 levels in VASP, 4 runs (99 to 102 atoms): 185 to 325 s each on 16 vCPUs (AMD EPYC, Intel Xeon).", "r²SCAN optical spectrum in VASP, 4 runs (99 to 102 atoms): 475 to 948 s each on 16 vCPUs (AMD EPYC, Intel Xeon)."]}